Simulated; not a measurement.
{"material": "amorphous Be₀.₈Al₀.₂O₁.₁ on 4H-SiC", "family": "amorphous insulators on GaN and silicon carbide", "design": {"channel": "4H-SiC", "host": "Be", "guest": "Al", "share": 0.2, "nitrogen": 0}, "what": "one periodic stack of amorphous Be₀.₈Al₀.₂O₁.₁ and 4H-SiC(0001), with two interfaces", "formula": "Al12Be48C120H24O78Si120", "method": "Quenched from the melt with the learned potential PET-MAD, and partly relaxed in r²SCAN with the channel's inner planes held. The barriers use this stack's line-up, HSE06 edges for the channel, and dielectric-dependent PBE0 edges for the vibrating glass. The channel is two mirrored halves, whose backs are capped with hydrogen and face each other across a gap.", "check_against_measurements": {"summary": "Barriers for holes were compared with 18 photoemission values from three groups, mostly of simple oxides on GaN. A change of insulator within one group's values was 0.63 eV off, against 1.03 eV for predicting no change, but among the metal oxides alone it was hardly better than predicting no change. Barriers for electrons failed the same check (1.6 eV off, no better than no change), and oxynitrides, the interface's own dipole and the other properties are unchecked.", "properties": {"barrier for holes": {"bar": "missed, with an error in a change of 0.63 eV, where 0.5 was allowed and predicting no change gives 1.03", "least_change_taken_as_resolved": "0.65 eV"}}, "failed": {"barrier for electrons": "an error in a change of 1.63 eV, against a bar of 0.50 and 1.60 for predicting no change"}}, "known_limit": "Against 12 measured cases on GaN and SiC, ten of this method's conduction edges were within about 0.8 eV, as often high as low. MgO's was about 3 eV too low, and that of an oxide of Al and Ti 1.5 eV too high. So a change in the barrier for electrons between insulators was no better than predicting none.", "caveats": ["By our own rule, a cell is partly crystallised if its cations' strongest Bragg peak is over half a perfect crystal's. Glassy ones have 0.15 to 0.4 of it, and some lie between.", "The hybrid's gaps of these glasses can miss those of real films by about 2 eV either way. Silica's is 9.9 eV against a measured 8.9 (Afanas'ev and Stesmans, 2000), and MgO's barriers on GaN are 2.3 eV for holes and 0.1 for electrons, against a measured 1.2 and 2.8 (Supardan and colleagues, 2019)."], "quench_ps": 14.4, "partly_crystallised": false, "strongest_bragg_peak_of_the_cations": 0.265, "barriers_ev": {"electrons": 1.647, "holes": 3.216}, "r2scan_gap_at_one_k_point_ev": 2.313, "largest_force_left_ev_angstrom": 0.062, "structure_from_learned_potential": {"lattice_angstrom": [[9.228, 5.328, 0.0], [-9.228, 5.328, 0.0], [0.0, 0.0, 43.672]], "sites_fractional": [["Si", 0.9956, 0.4991, 0.6277], ["Si", 0.1703, 0.8384, 0.6309], ["Si", 0.0052, 0.0044, 0.6292], ["Si", 0.1694, 0.3371, 0.6289], ["Si", 0.343, 0.6683, 0.6291], ["Si", 0.3366, 0.1691, 0.6289], ["Si", 0.4969, 0.4956, 0.6276], ["Si", 0.6702, 0.8416, 0.627], ["Si", 0.5043, 0.0053, 0.6285], ["Si", 0.6692, 0.3429, 0.6255], ["Si", 0.8374, 0.6731, 0.6258], ["Si", 0.8356, 0.1712, 0.6272], ["C", 0.17, 0.6679, 0.6168], ["C", 0.3357, 0.0018, 0.6144], ["C", 0.17, 0.1709, 0.6143], ["C", 0.3342, 0.501, 0.6129], ["C", 0.5015, 0.8372, 0.6131], ["C", 0.4999, 0.3341, 0.612], ["C", 0.6655, 0.6692, 0.6144], ["C", 0.8377, 0.0048, 0.6135], ["C", 0.6694, 0.1724, 0.6133], ["C", 0.8367, 0.506, 0.6113], ["C", 0.0053, 0.8387, 0.6135], ["C", 0.0025, 0.3359, 0.6137], ["Si", 0.1674, 0.6672, 0.5713], ["Si", 0.3335, 0.0001, 0.5707], ["Si", 0.1674, 0.1675, 0.5706], ["Si", 0.3332, 0.4999, 0.57], ["Si", 0.4996, 0.8337, 0.57], ["Si", 0.4994, 0.3331, 0.5695], ["Si", 0.6659, 0.6669, 0.5702], ["Si", 0.8343, 0.0008, 0.5701], ["Si", 0.6667, 0.1674, 0.5699], ["Si", 0.8341, 0.5009, 0.5691], ["Si", 0.0017, 0.8348, 0.5703], ["Si", 0.0006, 0.3337, 0.5701], ["C", 0.1667, 0.5, 0.5556], ["C", 0.3333, 0.8333, 0.5556], ["C", 0.1667, 1.0, 0.5556], ["C", 0.3333, 0.3333, 0.5556], ["C", 0.5, 0.6667, 0.5556], ["C", 0.5, 0.1667, 0.5556], ["C", 0.6667, 0.5, 0.5556], ["C", 0.8333, 0.8333, 0.5556], ["C", 0.6667, 1.0, 0.5556], ["C", 0.8333, 0.3333, 0.5556], ["C", 0.0, 0.6667, 0.5556], ["C", 0.0, 0.1667, 0.5556], ["Si", 0.1667, 0.5, 0.5122], ["Si", 0.3333, 0.8333, 0.5122], ["Si", 0.1667, 1.0, 0.5122], ["Si", 0.3333, 0.3333, 0.5122], ["Si", 0.5, 0.6667, 0.5122], ["Si", 0.5, 0.1667, 0.5122], ["Si", 0.6667, 0.5, 0.5122], ["Si", 0.8333, 0.8333, 0.5122], ["Si", 0.6667, 1.0, 0.5122], ["Si", 0.8333, 0.3333, 0.5122], ["Si", 0.0, 0.6667, 0.5122], ["Si", 0.0, 0.1667, 0.5122], ["C", 0.1667, 0.6667, 0.4977], ["C", 0.3333, 0.0, 0.4977], ["C", 0.1667, 0.1667, 0.4977], ["C", 0.3333, 0.5, 0.4977], ["C", 0.5, 0.8333, 0.4977], ["C", 0.5, 0.3333, 0.4977], ["C", 0.6667, 0.6667, 0.4977], ["C", 0.8333, 0.0, 0.4977], ["C", 0.6667, 0.1667, 0.4977], ["C", 0.8333, 0.5, 0.4977], ["C", 0.0, 0.8333, 0.4977], ["C", 0.0, 0.3333, 0.4977], ["Si", 0.1667, 0.6667, 0.4545], ["Si", 0.3333, 0.0, 0.4545], ["Si", 0.1667, 0.1667, 0.4545], ["Si", 0.3333, 0.5, 0.4545], ["Si", 0.5, 0.8333, 0.4545], ["Si", 0.5, 0.3333, 0.4545], ["Si", 0.6667, 0.6667, 0.4545], ["Si", 0.8333, 0.0, 0.4545], ["Si", 0.6667, 0.1667, 0.4545], ["Si", 0.8333, 0.5, 0.4545], ["Si", 0.0, 0.8333, 0.4545], ["Si", 0.0, 0.3333, 0.4545], ["C", 1.0, 0.5, 0.4402], ["C", 0.1667, 0.8333, 0.4402], ["C", 0.0, 0.0, 0.4402], ["C", 0.1667, 0.3333, 0.4402], ["C", 0.3333, 0.6667, 0.4402], ["C", 0.3333, 0.1667, 0.4402], ["C", 0.5, 0.5, 0.4402], ["C", 0.6667, 0.8333, 0.4402], ["C", 0.5, 1.0, 0.4402], ["C", 0.6667, 0.3333, 0.4402], ["C", 0.8333, 0.6667, 0.4402], ["C", 0.8333, 0.1667, 0.4402], ["Si", 1.0, 0.5, 0.3969], ["Si", 0.1667, 0.8333, 0.3969], ["Si", 0.0, 0.0, 0.3969], ["Si", 0.1667, 0.3333, 0.3969], ["Si", 0.3333, 0.6667, 0.3969], ["Si", 0.3333, 0.1667, 0.3969], ["Si", 0.5, 0.5, 0.3969], ["Si", 0.6667, 0.8333, 0.3969], ["Si", 0.5, 1.0, 0.3969], ["Si", 0.6667, 0.3333, 0.3969], ["Si", 0.8333, 0.6667, 0.3969], ["Si", 0.8333, 0.1667, 0.3969], ["C", 0.1667, 0.6667, 0.3824], ["C", 0.3333, 0.0, 0.3824], ["C", 0.1667, 0.1667, 0.3824], ["C", 0.3333, 0.5, 0.3824], ["C", 0.5, 0.8333, 0.3824], ["C", 0.5, 0.3333, 0.3824], ["C", 0.6667, 0.6667, 0.3824], ["C", 0.8333, 0.0, 0.3824], ["C", 0.6667, 0.1667, 0.3824], ["C", 0.8333, 0.5, 0.3824], ["C", 0.0, 0.8333, 0.3824], ["C", 0.0, 0.3333, 0.3824], ["H", 0.1667, 0.6667, 0.3579], ["H", 0.3333, 0.0, 0.3579], ["H", 0.1667, 0.1667, 0.3579], ["H", 0.3333, 0.5, 0.3579], ["H", 0.5, 0.8333, 0.3579], ["H", 0.5, 0.3333, 0.3579], ["H", 0.6667, 0.6667, 0.3579], ["H", 0.8333, 0.0, 0.3579], ["H", 0.6667, 0.1667, 0.3579], ["H", 0.8333, 0.5, 0.3579], ["H", 0.0, 0.8333, 0.3579], ["H", 0.0, 0.3333, 0.3579], ["Si", 0.0045, 0.5028, 0.0012], ["Si", 0.1644, 0.8313, 0.0017], ["Si", 0.0036, 0.001, 0.0001], ["Si", 0.1657, 0.3261, 0.9979], ["Si", 0.3304, 0.6676, 0.0009], ["Si", 0.3308, 0.1664, 0.0019], ["Si", 0.498, 0.4966, 0.0009], ["Si", 0.6546, 0.8268, 0.9968], ["Si", 0.5044, 0.002, 0.0001], ["Si", 0.6601, 0.3297, 0.0004], ["Si", 0.8321, 0.6682, 0.9999], ["Si", 0.8363, 0.1807, 0.9983], ["C", 0.1664, 0.6679, 0.0161], ["C", 0.3344, 0.9994, 0.0136], ["C", 0.165, 0.1648, 0.0158], ["C", 0.3308, 0.4985, 0.0131], ["C", 0.4979, 0.8335, 0.0147], ["C", 0.4983, 0.3322, 0.016], ["C", 0.6641, 0.6672, 0.0134], ["C", 0.83, 0.0015, 0.0094], ["C", 0.6676, 0.1685, 0.0149], ["C", 0.8315, 0.4984, 0.0129], ["C", 0.9988, 0.8336, 0.0154], ["C", 0.0038, 0.3351, 0.0141], ["Si", 0.1667, 0.6668, 0.0585], ["Si", 0.3337, 0.9998, 0.0576], ["Si", 0.1662, 0.1665, 0.0582], ["Si", 0.3325, 0.4993, 0.0571], ["Si", 0.4999, 0.8334, 0.0576], ["Si", 0.4999, 0.3333, 0.0584], ["Si", 0.6662, 0.6673, 0.0572], ["Si", 0.8322, 0.0002, 0.0561], ["Si", 0.6672, 0.1671, 0.0578], ["Si", 0.8327, 0.4996, 0.0572], ["Si", 0.9998, 0.8336, 0.0581], ["Si", 0.0008, 0.3332, 0.0574], ["C", 0.1667, 0.5, 0.0719], ["C", 0.3333, 0.8333, 0.0719], ["C", 0.1667, 1.0, 0.0719], ["C", 0.3333, 0.3333, 0.0719], ["C", 0.5, 0.6667, 0.0719], ["C", 0.5, 0.1667, 0.0719], ["C", 0.6667, 0.5, 0.0719], ["C", 0.8333, 0.8333, 0.0719], ["C", 0.6667, 1.0, 0.0719], ["C", 0.8333, 0.3333, 0.0719], ["C", 0.0, 0.6667, 0.0719], ["C", 0.0, 0.1667, 0.0719], ["Si", 0.1667, 0.5, 0.1153], ["Si", 0.3333, 0.8333, 0.1153], ["Si", 0.1667, 1.0, 0.1153], ["Si", 0.3333, 0.3333, 0.1153], ["Si", 0.5, 0.6667, 0.1153], ["Si", 0.5, 0.1667, 0.1153], ["Si", 0.6667, 0.5, 0.1153], ["Si", 0.8333, 0.8333, 0.1153], ["Si", 0.6667, 1.0, 0.1153], ["Si", 0.8333, 0.3333, 0.1153], ["Si", 0.0, 0.6667, 0.1153], ["Si", 0.0, 0.1667, 0.1153], ["C", 0.1667, 0.6667, 0.1297], ["C", 0.3333, 0.0, 0.1297], ["C", 0.1667, 0.1667, 0.1297], ["C", 0.3333, 0.5, 0.1297], ["C", 0.5, 0.8333, 0.1297], ["C", 0.5, 0.3333, 0.1297], ["C", 0.6667, 0.6667, 0.1297], ["C", 0.8333, 0.0, 0.1297], ["C", 0.6667, 0.1667, 0.1297], ["C", 0.8333, 0.5, 0.1297], ["C", 0.0, 0.8333, 0.1297], ["C", 0.0, 0.3333, 0.1297], ["Si", 0.1667, 0.6667, 0.173], ["Si", 0.3333, 0.0, 0.173], ["Si", 0.1667, 0.1667, 0.173], ["Si", 0.3333, 0.5, 0.173], ["Si", 0.5, 0.8333, 0.173], ["Si", 0.5, 0.3333, 0.173], ["Si", 0.6667, 0.6667, 0.173], ["Si", 0.8333, 0.0, 0.173], ["Si", 0.6667, 0.1667, 0.173], ["Si", 0.8333, 0.5, 0.173], ["Si", 0.0, 0.8333, 0.173], ["Si", 0.0, 0.3333, 0.173], ["C", 1.0, 0.5, 0.1873], ["C", 0.1667, 0.8333, 0.1873], ["C", 0.0, 0.0, 0.1873], ["C", 0.1667, 0.3333, 0.1873], ["C", 0.3333, 0.6667, 0.1873], ["C", 0.3333, 0.1667, 0.1873], ["C", 0.5, 0.5, 0.1873], ["C", 0.6667, 0.8333, 0.1873], ["C", 0.5, 1.0, 0.1873], ["C", 0.6667, 0.3333, 0.1873], ["C", 0.8333, 0.6667, 0.1873], ["C", 0.8333, 0.1667, 0.1873], ["Si", 1.0, 0.5, 0.2306], ["Si", 0.1667, 0.8333, 0.2306], ["Si", 0.0, 0.0, 0.2306], ["Si", 0.1667, 0.3333, 0.2306], ["Si", 0.3333, 0.6667, 0.2306], ["Si", 0.3333, 0.1667, 0.2306], ["Si", 0.5, 0.5, 0.2306], ["Si", 0.6667, 0.8333, 0.2306], ["Si", 0.5, 1.0, 0.2306], ["Si", 0.6667, 0.3333, 0.2306], ["Si", 0.8333, 0.6667, 0.2306], ["Si", 0.8333, 0.1667, 0.2306], ["C", 0.1667, 0.6667, 0.2451], ["C", 0.3333, 0.0, 0.2451], ["C", 0.1667, 0.1667, 0.2451], ["C", 0.3333, 0.5, 0.2451], ["C", 0.5, 0.8333, 0.2451], ["C", 0.5, 0.3333, 0.2451], ["C", 0.6667, 0.6667, 0.2451], ["C", 0.8333, 0.0, 0.2451], ["C", 0.6667, 0.1667, 0.2451], ["C", 0.8333, 0.5, 0.2451], ["C", 0.0, 0.8333, 0.2451], ["C", 0.0, 0.3333, 0.2451], ["H", 0.1667, 0.6667, 0.2696], ["H", 0.3333, 0.0, 0.2696], ["H", 0.1667, 0.1667, 0.2696], ["H", 0.3333, 0.5, 0.2696], ["H", 0.5, 0.8333, 0.2696], ["H", 0.5, 0.3333, 0.2696], ["H", 0.6667, 0.6667, 0.2696], ["H", 0.8333, 0.0, 0.2696], ["H", 0.6667, 0.1667, 0.2696], ["H", 0.8333, 0.5, 0.2696], ["H", 0.0, 0.8333, 0.2696], ["H", 0.0, 0.3333, 0.2696], ["O", 0.8319, 0.7025, 0.8572], ["O", 0.9504, 0.4125, 0.9091], ["Al", 0.5874, 0.1799, 0.8643], ["O", 0.1411, 0.9754, 0.8518], ["Be", 0.1317, 0.987, 0.815], ["Al", 0.0623, 0.9914, 0.8863], ["O", 0.1465, 0.8085, 0.9638], ["Be", 0.2344, 0.7397, 0.7321], ["O", 0.4688, 0.3515, 0.9163], ["Be", 0.9283, 0.3288, 0.6821], ["Al", 0.0168, 0.9982, 0.7052], ["Be", 0.1776, 0.1573, 0.947], ["Be", 0.8265, 0.6949, 0.6967], ["O", 0.0792, 0.2335, 0.8197], ["O", 0.8457, 0.6889, 0.9632], ["Be", 0.7052, 0.7952, 0.7269], ["O", 0.4644, 0.8233, 0.9143], ["Be", 0.3349, 0.2388, 0.8921], ["Be", 0.7581, 0.5014, 0.7846], ["Be", 0.17, 0.6723, 0.95], ["O", 0.5043, 0.5686, 0.8588], ["Be", 0.9237, 0.1964, 0.8104], ["O", 0.5355, 0.0156, 0.9626], ["Al", 0.4718, 0.2036, 0.7974], ["Be", 0.8098, 0.3819, 0.8912], ["Be", 0.8428, 0.3016, 0.7694], ["O", 0.6958, 0.8662, 0.8682], ["Be", 0.2984, 0.1001, 0.8463], ["O", 0.779, 0.3939, 0.7579], ["O", 0.1793, 0.3598, 0.6667], ["O", 0.697, 0.7349, 0.8065], ["O", 0.3623, 0.4042, 0.8112], ["Be", 0.4513, 0.4753, 0.9308], ["Be", 0.109, 0.2156, 0.8538], ["O", 0.0372, 0.9995, 0.9626], ["O", 0.9511, 0.47, 0.6648], ["O", 0.4776, 0.5783, 0.7643], ["O", 0.1757, 0.8484, 0.6678], ["Be", 0.905, 0.6191, 0.8435], ["O", 0.668, 0.8636, 0.6646], ["O", 0.5589, 0.2033, 0.7066], ["O", 0.3175, 0.6762, 0.9635], ["O", 0.8542, 0.8349, 0.7136], ["Be", 0.5204, 0.0422, 0.7016], ["O", 0.978, 0.0839, 0.8704], ["Be", 0.3358, 0.4902, 0.6796], ["Be", 0.9601, 0.2195, 0.7333], ["Be", 0.9589, 0.3813, 0.9428], ["Al", 0.0727, 0.8274, 0.7589], ["O", 0.033, 0.5173, 0.9639], ["Be", 0.8381, 0.3862, 0.8269], ["Be", 0.5845, 0.9218, 0.94], ["O", 0.5534, 0.9985, 0.8643], ["Be", 0.8933, 0.5744, 0.7398], ["Be", 0.3018, 0.5295, 0.7507], ["Al", 0.5063, 0.3194, 0.685], ["O", 0.0124, 0.8914, 0.7917], ["Be", 0.2075, 0.3382, 0.7992], ["O", 0.6505, 0.0135, 0.7131], ["Be", 0.4825, 0.4718, 0.7871], ["O", 0.3021, 0.6542, 0.8687], ["O", 0.7745, 0.3187, 0.8578], ["O", 0.7731, 0.5194, 0.9009], ["Al", 0.3189, 0.7588, 0.787], ["O", 0.0128, 0.0094, 0.6658], ["O", 0.6457, 0.2543, 0.9056], ["O", 0.816, 0.5549, 0.7097], ["Be", 0.4827, 0.5289, 0.7272], ["O", 0.0004, 0.3502, 0.7129], ["Be", 0.8425, 0.771, 0.7889], ["O", 0.1337, 0.9477, 0.7246], ["O", 0.1561, 0.2906, 0.9615], ["O", 0.8392, 0.2371, 0.9616], ["O", 0.0682, 0.6763, 0.7398], ["O", 0.3801, 0.6563, 0.6665], ["O", 0.6954, 0.0402, 0.9182], ["O", 0.625, 0.3032, 0.9627], ["O", 0.0311, 0.6065, 0.8612], ["O", 0.4966, 0.4701, 0.964], ["Be", 0.2232, 0.9176, 0.6988], ["O", 0.5729, 0.1494, 0.8198], ["O", 0.5168, 0.4013, 0.7225], ["Be", 0.6084, 0.9331, 0.8902], ["O", 0.8328, 0.5193, 0.8164], ["O", 0.3122, 0.6818, 0.7513], ["O", 0.3311, 0.1795, 0.9645], ["O", 0.1949, 0.1187, 0.9118], ["O", 0.4103, 0.5724, 0.916], ["O", 0.1734, 0.4175, 0.7737], ["O", 0.2582, 0.8814, 0.7751], ["Al", 0.0015, 0.8284, 0.9468], ["Be", 0.0944, 0.4736, 0.794], ["Be", 0.1412, 0.3289, 0.705], ["O", 0.4992, 0.84, 0.8015], ["Be", 0.314, 0.7415, 0.8984], ["O", 0.3472, 0.9124, 0.7181], ["O", 0.6727, 0.3782, 0.6624], ["O", 0.3536, 0.1778, 0.666], ["Be", 0.3594, 0.9923, 0.7496], ["O", 0.9266, 0.348, 0.8021], ["Be", 0.4789, 0.3093, 0.9524], ["Al", 0.5997, 0.9956, 0.825], ["O", 0.8417, 0.6638, 0.6627], ["O", 0.475, 0.1409, 0.761], ["O", 0.8386, 0.1627, 0.7586], ["Be", 0.7165, 0.0134, 0.744], ["Be", 0.0506, 0.5662, 0.8954], ["Be", 0.8255, 0.5092, 0.6764], ["O", 0.8454, 0.6582, 0.7665], ["Be", 0.3835, 0.421, 0.8454], ["Be", 0.5373, 0.7359, 0.6819], ["Be", 0.6266, 0.3917, 0.9079], ["Be", 0.1771, 0.6317, 0.8467], ["Be", 0.5918, 0.756, 0.7811], ["O", 0.1698, 0.6853, 0.9149], ["O", 0.8305, 0.1729, 0.6654], ["O", 0.4707, 0.4678, 0.6651], ["Be", 0.4046, 0.5973, 0.8809], ["O", 0.3034, 0.4617, 0.7163], ["O", 0.4226, 0.185, 0.8682], ["O", 0.0578, 0.1639, 0.7213], ["O", 0.6066, 0.8038, 0.96], ["O", 0.5746, 0.3939, 0.7862], ["Be", 0.8516, 0.6793, 0.8914], ["O", 0.1849, 0.6218, 0.8111], ["O", 0.9667, 0.8253, 0.9076], ["Be", 0.4409, 0.6982, 0.9386], ["O", 0.266, 0.3066, 0.867], ["O", 0.6936, 0.868, 0.7566], ["O", 0.7913, 0.0679, 0.8258], ["O", 0.5307, 0.0087, 0.6654], ["Al", 0.5938, 0.3063, 0.7403], ["Be", 0.686, 0.0195, 0.6783], ["Al", 0.6689, 0.1702, 0.939], ["O", 0.2942, 0.1165, 0.8112], ["Be", 0.8267, 0.0105, 0.856], ["Al", 0.6759, 0.714, 0.8469], ["O", 0.5752, 0.6771, 0.7096]]}, "structure_after_r2scan": {"lattice_angstrom": [[9.228, 5.328, 0.0], [-9.228, 5.328, 0.0], [0.0, 0.0, 43.672]], "sites_fractional": [["Si", 0.9946, 0.4972, 0.6275], ["Si", 0.169, 0.836, 0.6306], ["Si", 0.0039, 0.0021, 0.6289], ["Si", 0.1682, 0.335, 0.6285], ["Si", 0.3416, 0.6662, 0.6287], ["Si", 0.3354, 0.1669, 0.6285], ["Si", 0.496, 0.4937, 0.6273], ["Si", 0.6691, 0.8392, 0.6266], ["Si", 0.5028, 0.0028, 0.6281], ["Si", 0.6678, 0.3403, 0.6252], ["Si", 0.8363, 0.6709, 0.6257], ["Si", 0.8341, 0.1688, 0.6268], ["C", 0.1689, 0.666, 0.6167], ["C", 0.3345, 0.9999, 0.6143], ["C", 0.1688, 0.1689, 0.6142], ["C", 0.3332, 0.4992, 0.6128], ["C", 0.5005, 0.8352, 0.6129], ["C", 0.499, 0.3324, 0.6118], ["C", 0.6648, 0.6673, 0.6143], ["C", 0.8367, 0.0029, 0.6133], ["C", 0.6683, 0.1706, 0.6131], ["C", 0.8355, 0.5041, 0.6112], ["C", 0.004, 0.8366, 0.6134], ["C", 0.0015, 0.3341, 0.6136], ["Si", 0.1672, 0.6667, 0.5712], ["Si", 0.3333, 0.9998, 0.5707], ["Si", 0.1672, 0.1672, 0.5706], ["Si", 0.3331, 0.4995, 0.5699], ["Si", 0.4994, 0.8333, 0.57], ["Si", 0.4992, 0.3328, 0.5694], ["Si", 0.6657, 0.6665, 0.5702], ["Si", 0.8342, 0.0005, 0.57], ["Si", 0.6665, 0.1672, 0.5699], ["Si", 0.834, 0.5007, 0.5691], ["Si", 0.0015, 0.8344, 0.5703], ["Si", 0.0004, 0.3333, 0.5701], ["C", 0.1667, 0.5, 0.5556], ["C", 0.3333, 0.8333, 0.5556], ["C", 0.1667, 1.0, 0.5556], ["C", 0.3333, 0.3333, 0.5556], ["C", 0.5, 0.6667, 0.5556], ["C", 0.5, 0.1667, 0.5556], ["C", 0.6667, 0.5, 0.5556], ["C", 0.8333, 0.8333, 0.5556], ["C", 0.6667, 1.0, 0.5556], ["C", 0.8333, 0.3333, 0.5556], ["C", 0.0, 0.6667, 0.5556], ["C", 0.0, 0.1667, 0.5556], ["Si", 0.1667, 0.5, 0.5122], ["Si", 0.3333, 0.8333, 0.5122], ["Si", 0.1667, 1.0, 0.5122], ["Si", 0.3333, 0.3333, 0.5122], ["Si", 0.5, 0.6667, 0.5122], ["Si", 0.5, 0.1667, 0.5122], ["Si", 0.6667, 0.5, 0.5122], ["Si", 0.8333, 0.8333, 0.5122], ["Si", 0.6667, 1.0, 0.5122], ["Si", 0.8333, 0.3333, 0.5122], ["Si", 0.0, 0.6667, 0.5122], ["Si", 0.0, 0.1667, 0.5122], ["C", 0.1667, 0.6667, 0.4977], ["C", 0.3333, 0.0, 0.4977], ["C", 0.1667, 0.1667, 0.4977], ["C", 0.3333, 0.5, 0.4977], ["C", 0.5, 0.8333, 0.4977], ["C", 0.5, 0.3333, 0.4977], ["C", 0.6667, 0.6667, 0.4977], ["C", 0.8333, 0.0, 0.4977], ["C", 0.6667, 0.1667, 0.4977], ["C", 0.8333, 0.5, 0.4977], ["C", 0.0, 0.8333, 0.4977], ["C", 0.0, 0.3333, 0.4977], ["Si", 0.1667, 0.6667, 0.4545], ["Si", 0.3333, 0.0, 0.4545], ["Si", 0.1667, 0.1667, 0.4545], ["Si", 0.3333, 0.5, 0.4545], ["Si", 0.5, 0.8333, 0.4545], ["Si", 0.5, 0.3333, 0.4545], ["Si", 0.6667, 0.6667, 0.4545], ["Si", 0.8333, 0.0, 0.4545], ["Si", 0.6667, 0.1667, 0.4545], ["Si", 0.8333, 0.5, 0.4545], ["Si", 0.0, 0.8333, 0.4545], ["Si", 0.0, 0.3333, 0.4545], ["C", 1.0, 0.5, 0.4402], ["C", 0.1667, 0.8333, 0.4402], ["C", 0.0, 0.0, 0.4402], ["C", 0.1667, 0.3333, 0.4402], ["C", 0.3333, 0.6667, 0.4402], ["C", 0.3333, 0.1667, 0.4402], ["C", 0.5, 0.5, 0.4402], ["C", 0.6667, 0.8333, 0.4402], ["C", 0.5, 1.0, 0.4402], ["C", 0.6667, 0.3333, 0.4402], ["C", 0.8333, 0.6667, 0.4402], ["C", 0.8333, 0.1667, 0.4402], ["Si", 1.0, 0.5, 0.3969], ["Si", 0.1667, 0.8333, 0.3969], ["Si", 0.0, 0.0, 0.3969], ["Si", 0.1667, 0.3333, 0.3969], ["Si", 0.3333, 0.6667, 0.3969], ["Si", 0.3333, 0.1667, 0.3969], ["Si", 0.5, 0.5, 0.3969], ["Si", 0.6667, 0.8333, 0.3969], ["Si", 0.5, 1.0, 0.3969], ["Si", 0.6667, 0.3333, 0.3969], ["Si", 0.8333, 0.6667, 0.3969], ["Si", 0.8333, 0.1667, 0.3969], ["C", 0.1667, 0.6667, 0.3824], ["C", 0.3333, 0.0, 0.3824], ["C", 0.1667, 0.1667, 0.3824], ["C", 0.3333, 0.5, 0.3824], ["C", 0.5, 0.8333, 0.3824], ["C", 0.5, 0.3333, 0.3824], ["C", 0.6667, 0.6667, 0.3824], ["C", 0.8333, 0.0, 0.3824], ["C", 0.6667, 0.1667, 0.3824], ["C", 0.8333, 0.5, 0.3824], ["C", 0.0, 0.8333, 0.3824], ["C", 0.0, 0.3333, 0.3824], ["H", 0.1667, 0.6667, 0.3579], ["H", 0.3333, 0.0, 0.3579], ["H", 0.1667, 0.1667, 0.3579], ["H", 0.3333, 0.5, 0.3579], ["H", 0.5, 0.8333, 0.3579], ["H", 0.5, 0.3333, 0.3579], ["H", 0.6667, 0.6667, 0.3579], ["H", 0.8333, 0.0, 0.3579], ["H", 0.6667, 0.1667, 0.3579], ["H", 0.8333, 0.5, 0.3579], ["H", 0.0, 0.8333, 0.3579], ["H", 0.0, 0.3333, 0.3579], ["Si", 0.0033, 0.5006, 0.0009], ["Si", 0.1637, 0.8293, 0.0015], ["Si", 0.0027, 0.9994, 0.9998], ["Si", 0.1647, 0.3245, 0.9976], ["Si", 0.3298, 0.6658, 0.0007], ["Si", 0.3299, 0.1645, 0.0018], ["Si", 0.4979, 0.4955, 0.0009], ["Si", 0.6537, 0.8248, 0.9967], ["Si", 0.5036, 0.0001, 0.9999], ["Si", 0.6602, 0.3283, 0.0002], ["Si", 0.8311, 0.6667, 0.9997], ["Si", 0.8356, 0.1779, 0.9984], ["C", 0.1656, 0.666, 0.0158], ["C", 0.3337, 0.9978, 0.0133], ["C", 0.1643, 0.1634, 0.0156], ["C", 0.3305, 0.4971, 0.0129], ["C", 0.4972, 0.832, 0.0146], ["C", 0.4979, 0.3308, 0.0158], ["C", 0.6636, 0.6656, 0.0134], ["C", 0.8295, 0.9997, 0.0091], ["C", 0.6671, 0.1669, 0.0147], ["C", 0.8311, 0.4974, 0.0127], ["C", 0.9981, 0.8322, 0.0152], ["C", 0.003, 0.3335, 0.0141], ["Si", 0.1666, 0.6665, 0.0583], ["Si", 0.3335, 0.9994, 0.0575], ["Si", 0.1661, 0.1663, 0.058], ["Si", 0.3323, 0.499, 0.057], ["Si", 0.4997, 0.8331, 0.0576], ["Si", 0.4998, 0.3329, 0.0583], ["Si", 0.666, 0.6669, 0.0571], ["Si", 0.8321, 0.9999, 0.0561], ["Si", 0.667, 0.1669, 0.0577], ["Si", 0.8326, 0.4992, 0.0571], ["Si", 0.9998, 0.8333, 0.0579], ["Si", 0.0008, 0.333, 0.0574], ["C", 0.1667, 0.5, 0.0719], ["C", 0.3333, 0.8333, 0.0719], ["C", 0.1667, 1.0, 0.0719], ["C", 0.3333, 0.3333, 0.0719], ["C", 0.5, 0.6667, 0.0719], ["C", 0.5, 0.1667, 0.0719], ["C", 0.6667, 0.5, 0.0719], ["C", 0.8333, 0.8333, 0.0719], ["C", 0.6667, 1.0, 0.0719], ["C", 0.8333, 0.3333, 0.0719], ["C", 0.0, 0.6667, 0.0719], ["C", 0.0, 0.1667, 0.0719], ["Si", 0.1667, 0.5, 0.1153], ["Si", 0.3333, 0.8333, 0.1153], ["Si", 0.1667, 1.0, 0.1153], ["Si", 0.3333, 0.3333, 0.1153], ["Si", 0.5, 0.6667, 0.1153], ["Si", 0.5, 0.1667, 0.1153], ["Si", 0.6667, 0.5, 0.1153], ["Si", 0.8333, 0.8333, 0.1153], ["Si", 0.6667, 1.0, 0.1153], ["Si", 0.8333, 0.3333, 0.1153], ["Si", 0.0, 0.6667, 0.1153], ["Si", 0.0, 0.1667, 0.1153], ["C", 0.1667, 0.6667, 0.1297], ["C", 0.3333, 0.0, 0.1297], ["C", 0.1667, 0.1667, 0.1297], ["C", 0.3333, 0.5, 0.1297], ["C", 0.5, 0.8333, 0.1297], ["C", 0.5, 0.3333, 0.1297], ["C", 0.6667, 0.6667, 0.1297], ["C", 0.8333, 0.0, 0.1297], ["C", 0.6667, 0.1667, 0.1297], ["C", 0.8333, 0.5, 0.1297], ["C", 0.0, 0.8333, 0.1297], ["C", 0.0, 0.3333, 0.1297], ["Si", 0.1667, 0.6667, 0.173], ["Si", 0.3333, 0.0, 0.173], ["Si", 0.1667, 0.1667, 0.173], ["Si", 0.3333, 0.5, 0.173], ["Si", 0.5, 0.8333, 0.173], ["Si", 0.5, 0.3333, 0.173], ["Si", 0.6667, 0.6667, 0.173], ["Si", 0.8333, 0.0, 0.173], ["Si", 0.6667, 0.1667, 0.173], ["Si", 0.8333, 0.5, 0.173], ["Si", 0.0, 0.8333, 0.173], ["Si", 0.0, 0.3333, 0.173], ["C", 1.0, 0.5, 0.1873], ["C", 0.1667, 0.8333, 0.1873], ["C", 0.0, 0.0, 0.1873], ["C", 0.1667, 0.3333, 0.1873], ["C", 0.3333, 0.6667, 0.1873], ["C", 0.3333, 0.1667, 0.1873], ["C", 0.5, 0.5, 0.1873], ["C", 0.6667, 0.8333, 0.1873], ["C", 0.5, 1.0, 0.1873], ["C", 0.6667, 0.3333, 0.1873], ["C", 0.8333, 0.6667, 0.1873], ["C", 0.8333, 0.1667, 0.1873], ["Si", 1.0, 0.5, 0.2306], ["Si", 0.1667, 0.8333, 0.2306], ["Si", 0.0, 0.0, 0.2306], ["Si", 0.1667, 0.3333, 0.2306], ["Si", 0.3333, 0.6667, 0.2306], ["Si", 0.3333, 0.1667, 0.2306], ["Si", 0.5, 0.5, 0.2306], ["Si", 0.6667, 0.8333, 0.2306], ["Si", 0.5, 1.0, 0.2306], ["Si", 0.6667, 0.3333, 0.2306], ["Si", 0.8333, 0.6667, 0.2306], ["Si", 0.8333, 0.1667, 0.2306], ["C", 0.1667, 0.6667, 0.2451], ["C", 0.3333, 0.0, 0.2451], ["C", 0.1667, 0.1667, 0.2451], ["C", 0.3333, 0.5, 0.2451], ["C", 0.5, 0.8333, 0.2451], ["C", 0.5, 0.3333, 0.2451], ["C", 0.6667, 0.6667, 0.2451], ["C", 0.8333, 0.0, 0.2451], ["C", 0.6667, 0.1667, 0.2451], ["C", 0.8333, 0.5, 0.2451], ["C", 0.0, 0.8333, 0.2451], ["C", 0.0, 0.3333, 0.2451], ["H", 0.1667, 0.6667, 0.2696], ["H", 0.3333, 0.0, 0.2696], ["H", 0.1667, 0.1667, 0.2696], ["H", 0.3333, 0.5, 0.2696], ["H", 0.5, 0.8333, 0.2696], ["H", 0.5, 0.3333, 0.2696], ["H", 0.6667, 0.6667, 0.2696], ["H", 0.8333, 0.0, 0.2696], ["H", 0.6667, 0.1667, 0.2696], ["H", 0.8333, 0.5, 0.2696], ["H", 0.0, 0.8333, 0.2696], ["H", 0.0, 0.3333, 0.2696], ["O", 0.8307, 0.6952, 0.8575], ["O", 0.952, 0.4046, 0.9089], ["Al", 0.5888, 0.1752, 0.8644], ["O", 0.1438, 0.968, 0.8523], ["Be", 0.1333, 0.9766, 0.8154], ["Al", 0.0643, 0.9865, 0.8867], ["O", 0.1447, 0.8048, 0.9635], ["Be", 0.2323, 0.7321, 0.7321], ["O", 0.4719, 0.3492, 0.9164], ["Be", 0.9263, 0.325, 0.6817], ["Al", 0.0149, 0.9923, 0.7048], ["Be", 0.1767, 0.1551, 0.947], ["Be", 0.8245, 0.6895, 0.6965], ["O", 0.0804, 0.2346, 0.8209], ["O", 0.8435, 0.6874, 0.963], ["Be", 0.7026, 0.7893, 0.7268], ["O", 0.4629, 0.8179, 0.914], ["Be", 0.3368, 0.2356, 0.8924], ["Be", 0.7574, 0.4947, 0.7843], ["Be", 0.1683, 0.6686, 0.95], ["O", 0.5035, 0.563, 0.8587], ["Be", 0.9241, 0.1925, 0.8116], ["O", 0.5349, 0.0121, 0.9624], ["Al", 0.4721, 0.1971, 0.7973], ["Be", 0.8114, 0.3751, 0.8914], ["Be", 0.839, 0.2933, 0.7691], ["O", 0.6952, 0.8599, 0.8683], ["Be", 0.3003, 0.0932, 0.8465], ["O", 0.7776, 0.3873, 0.7574], ["O", 0.178, 0.3574, 0.6664], ["O", 0.6961, 0.7274, 0.8065], ["O", 0.3633, 0.3969, 0.8111], ["Be", 0.455, 0.4735, 0.9307], ["Be", 0.1102, 0.2127, 0.8545], ["O", 0.037, 0.9973, 0.9623], ["O", 0.949, 0.4661, 0.6646], ["O", 0.4773, 0.5725, 0.7642], ["O", 0.1733, 0.8437, 0.6675], ["Be", 0.9023, 0.61, 0.8438], ["O", 0.6665, 0.8597, 0.6643], ["O", 0.5563, 0.1977, 0.7064], ["O", 0.3161, 0.6736, 0.9632], ["O", 0.8513, 0.8294, 0.7132], ["Be", 0.52, 0.0382, 0.701], ["O", 0.9793, 0.0772, 0.8703], ["Be", 0.3348, 0.4869, 0.6791], ["Be", 0.9582, 0.2134, 0.7328], ["Be", 0.9618, 0.3751, 0.9429], ["Al", 0.0693, 0.819, 0.7589], ["O", 0.0322, 0.5131, 0.9635], ["Be", 0.8362, 0.3793, 0.8267], ["Be", 0.5828, 0.917, 0.9401], ["O", 0.554, 0.9939, 0.8643], ["Be", 0.8927, 0.5675, 0.7394], ["Be", 0.3001, 0.5231, 0.7507], ["Al", 0.5045, 0.3153, 0.6846], ["O", 0.0121, 0.8839, 0.7923], ["Be", 0.208, 0.3338, 0.7996], ["O", 0.6479, 0.0059, 0.7128], ["Be", 0.4836, 0.4667, 0.787], ["O", 0.3, 0.6465, 0.8687], ["O", 0.7753, 0.3136, 0.8578], ["O", 0.7759, 0.514, 0.9012], ["Al", 0.3173, 0.7524, 0.7873], ["O", 0.0106, 0.0052, 0.6656], ["O", 0.6474, 0.2488, 0.9057], ["O", 0.8139, 0.5493, 0.7095], ["Be", 0.4808, 0.523, 0.7268], ["O", 0.9984, 0.3446, 0.7125], ["Be", 0.8428, 0.7639, 0.7894], ["O", 0.1294, 0.9395, 0.7247], ["O", 0.154, 0.2891, 0.9611], ["O", 0.8392, 0.2324, 0.9614], ["O", 0.0662, 0.6687, 0.7395], ["O", 0.3791, 0.6531, 0.6661], ["O", 0.6946, 0.0344, 0.9182], ["O", 0.6249, 0.3004, 0.9624], ["O", 0.0291, 0.5974, 0.8612], ["O", 0.4985, 0.4686, 0.9639], ["Be", 0.2187, 0.9083, 0.6988], ["O", 0.5756, 0.1451, 0.8195], ["O", 0.5146, 0.3958, 0.7222], ["Be", 0.6077, 0.9275, 0.8903], ["O", 0.8311, 0.5126, 0.8163], ["O", 0.3101, 0.6749, 0.7517], ["O", 0.3305, 0.1785, 0.9642], ["O", 0.1963, 0.1163, 0.9118], ["O", 0.4106, 0.5681, 0.916], ["O", 0.1726, 0.41, 0.7738], ["O", 0.2553, 0.8732, 0.775], ["Al", 0.0003, 0.8256, 0.947], ["Be", 0.0922, 0.4654, 0.7939], ["Be", 0.1397, 0.3245, 0.7044], ["O", 0.4977, 0.8345, 0.8016], ["Be", 0.3121, 0.7355, 0.8983], ["O", 0.3433, 0.9039, 0.7182], ["O", 0.6704, 0.3746, 0.6622], ["O", 0.3526, 0.1751, 0.6655], ["Be", 0.3563, 0.9843, 0.7497], ["O", 0.9234, 0.3401, 0.8018], ["Be", 0.4793, 0.3075, 0.9529], ["Al", 0.6, 0.99, 0.825], ["O", 0.8402, 0.6595, 0.6626], ["O", 0.4717, 0.1338, 0.7607], ["O", 0.8355, 0.156, 0.7577], ["Be", 0.7132, 0.0065, 0.7438], ["Be", 0.0497, 0.5595, 0.8956], ["Be", 0.8235, 0.5049, 0.676], ["O", 0.8456, 0.6523, 0.7664], ["Be", 0.3844, 0.415, 0.8453], ["Be", 0.5355, 0.7329, 0.6817], ["Be", 0.6301, 0.3869, 0.909], ["Be", 0.1745, 0.6224, 0.8466], ["Be", 0.5915, 0.7481, 0.7809], ["O", 0.1683, 0.6803, 0.9147], ["O", 0.8289, 0.1691, 0.6652], ["O", 0.4685, 0.4638, 0.6648], ["Be", 0.4036, 0.5905, 0.8808], ["O", 0.3018, 0.4572, 0.7162], ["O", 0.4246, 0.1814, 0.8682], ["O", 0.057, 0.1589, 0.7207], ["O", 0.6047, 0.7996, 0.9599], ["O", 0.5742, 0.3875, 0.7856], ["Be", 0.8519, 0.6743, 0.8918], ["O", 0.1819, 0.6134, 0.8111], ["O", 0.968, 0.8206, 0.9076], ["Be", 0.4393, 0.6936, 0.9388], ["O", 0.2675, 0.3031, 0.8673], ["O", 0.6911, 0.8613, 0.7565], ["O", 0.792, 0.0611, 0.826], ["O", 0.5294, 0.0052, 0.6651], ["Al", 0.5905, 0.3, 0.7401], ["Be", 0.6848, 0.0152, 0.6778], ["Al", 0.67, 0.1656, 0.9393], ["O", 0.2949, 0.1076, 0.8114], ["Be", 0.8268, 0.0041, 0.8563], ["Al", 0.6755, 0.708, 0.847], ["O", 0.5726, 0.6723, 0.7093]]}, "definitions": "The barrier for holes is the channel's valence edge less the insulator's, and that for electrons is the insulator's conduction edge less the channel's. By our own rule, the glass's valence edge passes over one filled level for every 20 anions, which in oxides usually puts it 0.2 to 0.7 eV under the highest, and with nitrogen can put it further. Its conduction edge passes over up to as many empty levels that are spread over fewer than ten atoms.", "run_times": ["r²SCAN and HSE06 on the channel's crystal (8 atoms): 8 s on 16 vCPUs (Intel Xeon).", "melt, quench and vibrations of the glass with PET-MAD, 6 runs (147 atoms): 2,526 to 6,368 s each on 4 vCPUs (AMD EPYC).", "r²SCAN relaxation of the glass in the DFT code, 6 runs (147 atoms): 114 to 233 s each on 16 vCPUs (AMD EPYC).", "levels of the glass in the DFT code, once with HSE06 and twice with dielectric-dependent PBE0, 6 runs (147 atoms): 139 to 283 s each on 16 vCPUs (AMD EPYC, Intel Xeon).", "melt and quench of the insulator on the channel with PET-MAD, 10 runs (306 atoms): 818 to 2,389 s each on 16 vCPUs (AMD EPYC, Intel Xeon).", "r²SCAN relaxation of the stack in the DFT code, 10 runs (402 atoms): 170 to 422 s each on 16 vCPUs (AMD EPYC, Intel Xeon)."]}